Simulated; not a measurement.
{"material": "amorphous HfAl₂O₅", "defect": "interstitial Cu", "method": "These results are calculated by density functional theory, in the hybrid HSE06 unless a key names another functional. The film is modelled by 6 periodic cells, with no surface, which were chosen from 8 for a low energy and a wide gap. First the learned potential PET-MAD-S 1.6 quenched them from the melt at about 70 K/ps, with springs to keep hot anions from pairing. r²SCAN then aged each by keeping whichever of over 100 local disturbances lowered it, and r²SCAN+rVV10 relaxed it to zero stress. Plain r²SCAN then relaxed its atoms once more. Each site is a random hollow of a cell. The film only relaxes about the defect, and isn't melted or annealed with it, so an impurity that was there during growth may be bonded otherwise. The search can move the defect by a bond or more, and to another place at each charge. Our plane-wave PAW DFT code relaxed each charge at fixed volume and spin, first in r²SCAN (500 eV) from distorted starts and from the neighbouring charges' structures, and then in HSE06 (450 eV) from the best of those, at the k-point (¼, ¼, ¼), with Γ too for the band edges. Spin–orbit coupling and zero-point motion are left out. Charged cells have Kumagai and Oba's correction, and vertical levels that of Gake et al., both in our own code, with the film's dielectric constants from perturbation theory in r²SCAN, at Γ in one to three of its cells.", "known_error": "In our tests, mostly on vacancies, H and main-group guests in oxides and nitrides, a site's thermodynamic level in HSE06 moved by 0.05 eV in VASP at the same structures (root mean square), by 0.2 in a cell four times as large, and by 0.2 with 60% more starts, which moved a mean of six sites by 0.1. Most hardly moved, and a few by 1 eV or more. Those starts moved HSE06's vertical levels by 0.4 eV, and formation energies in both HSE06 and r²SCAN by 0.2, apart from two sites in Si₃N₄. Where we compared them, HSE06's gaps of such cells lay from about 1.5 eV under measured ones (SiO₂ and AlN) to about 1 over (Nb₂O₅), so whether a level near an edge is in a real film's gap isn't settled.", "check_against_measurements": "In HSE06, eleven vertical levels in amorphous oxides were 0.9 eV from measured absorption, photoemission and detrapping energies (root mean square), which misses our bar of 0.6, though an absorption also has the attraction that these leave out. The error in a change was 1.2 eV, against 2.1 for predicting none. HSE06's thermodynamic levels in two silicate glasses failed against redox potentials in melts: under 80% of pairs were in order, and changes were worse than predicting none. A melt compensates each charge and these cells don't, and the errors follow the defect's charge, by about 1 eV for each unit.", "warnings": [], "definitions": "A level is the Fermi level at which two relaxed charges are equal in energy, whatever barrier lies between them. A vertical level keeps the atoms of its first charge, and has no attraction between electron and hole. Each method's edges are its own highest filled and lowest empty levels of the same cell with nothing added. They can be tail states, and they and the film's own traps can lie on the miscoordinated atoms that a fast quench leaves. U is the level at which a charge gains an electron less that at which it loses one. It is given only at sites where every carrier is on or beside the defect, and the spin on the Cu changes in both steps with no bond between anions made or broken, so its mean needn't be the difference of the mean levels. A carrier counts as spread if under about half of it lies in a sphere of 15 atoms' volume. So small a cell can't hold a shallow, hydrogen-like state. A state with no unpaired electron is spin-restricted. Each method has its own state of each charge, which is the lowest that it found, except that one with a spread carrier has to be 0.7 eV lower to count, and one with a carrier trapped elsewhere 0.5 eV. Charges that weren't tried can be lower, as the film itself can trap further carriers. A bond is any contact within 0.45 Å of the covalent radii's sum that no third atom bridges at over 80°. Formation energies have the Fermi level at the method's own valence edge, and exchange atoms with fcc Cu. They leave out what the glass itself gained, where undoing the defect shows a gain. If the Cu held all the change, its formal valence would be the charge.", "charges_tried": ["+3", "+2", "+1", "0", "−1"], "sites": 6, "levels": [{"charges": "+3/+2", "above_valence_edge_in_hse06_ev": {"mean": 0.19, "standard_deviation": 0.34, "sites": 6}, "below_conduction_edge_in_hse06_ev": {"mean": 5.54, "standard_deviation": 0.3, "sites": 6}, "above_valence_edge_by_site_in_hse06_ev": [0.8, 0.21, -0.08, 0.28, -0.15, 0.06], "above_valence_edge_where_all_carriers_are_on_or_beside_the_defect_in_hse06_ev": {"mean": -0.01, "standard_deviation": 0.19, "sites": 3}, "above_valence_edge_in_r2scan_ev": {"mean": -0.45, "standard_deviation": 0.33, "sites": 6}, "notes_on_hse06": ["At 3 of the 6 sites a carrier lies mainly on the film's atoms beyond the defect's first neighbours at charge +3, in a trap that the film has anyway or that the defect made.", "At 2 of the 6 sites it lies below the valence edge, so charge +3 is at best metastable.", "At 1 of the 6 sites the spin changes on the atoms beside the Cu, and hardly on the Cu itself."]}, {"charges": "+2/+1", "above_valence_edge_in_hse06_ev": {"mean": 2.18, "standard_deviation": 0.43, "sites": 6}, "below_conduction_edge_in_hse06_ev": {"mean": 3.55, "standard_deviation": 0.34, "sites": 6}, "above_valence_edge_by_site_in_hse06_ev": [2.6, 1.98, 2.47, 1.58, 2.58, 1.89], "above_valence_edge_in_r2scan_ev": {"mean": 1.37, "standard_deviation": 0.39, "sites": 6}}, {"charges": "+1/0", "above_valence_edge_in_hse06_ev": {"mean": 4.94, "standard_deviation": 0.26, "sites": 6}, "below_conduction_edge_in_hse06_ev": {"mean": 0.79, "standard_deviation": 0.21, "sites": 6}, "above_valence_edge_by_site_in_hse06_ev": [5.03, 4.92, 5.25, 4.65, 5.17, 4.64], "above_valence_edge_where_all_carriers_are_on_or_beside_the_defect_in_hse06_ev": {"mean": 4.93, "standard_deviation": 0.31, "sites": 3}, "above_valence_edge_in_r2scan_ev": {"mean": 4.1, "standard_deviation": 0.35, "sites": 6}, "notes_on_hse06": ["At 3 of the 6 sites a carrier lies mainly on the film's atoms beyond the defect's first neighbours at charge 0, in a trap that the film has anyway or that the defect made."]}, {"charges": "0/−1", "above_valence_edge_in_hse06_ev": {"mean": 4.53, "standard_deviation": 0.47, "sites": 6}, "below_conduction_edge_in_hse06_ev": {"mean": 1.2, "standard_deviation": 0.53, "sites": 6}, "above_valence_edge_by_site_in_hse06_ev": [4.82, 4.32, 3.7, 5.0, 4.75, 4.6], "above_valence_edge_where_all_carriers_are_on_or_beside_the_defect_in_hse06_ev": {"mean": 4.2, "standard_deviation": 0.46, "sites": 3}, "above_valence_edge_in_r2scan_ev": {"mean": 3.51, "standard_deviation": 0.42, "sites": 6}, "notes_on_hse06": ["At 3 of the 6 sites a carrier lies mainly on the film's atoms beyond the defect's first neighbours at charge 0, in a trap that the film has anyway or that the defect made."]}, {"charges": "+1/−1", "above_valence_edge_in_hse06_ev": {"mean": 4.74, "standard_deviation": 0.2, "sites": 6}, "below_conduction_edge_in_hse06_ev": {"mean": 0.99, "standard_deviation": 0.24, "sites": 6}, "above_valence_edge_by_site_in_hse06_ev": [4.93, 4.62, 4.48, 4.82, 4.96, 4.62], "above_valence_edge_in_r2scan_ev": {"mean": 3.81, "standard_deviation": 0.19, "sites": 6}}], "vertical_levels": [{"from_charge": "+3", "to_charge": "+2", "above_valence_edge_in_hse06_ev": {"mean": 1.43, "standard_deviation": 0.35, "sites": 3}, "below_conduction_edge_in_hse06_ev": {"mean": 4.35, "standard_deviation": 0.26, "sites": 3}, "above_valence_edge_by_site_in_hse06_ev": [null, 1.84, 1.26, null, 1.21, null], "notes_on_hse06": ["At 3 of the 6 sites there is no value, as a carrier lay away from the defect, the orbital nearest the gap wasn't the defect's, the changed state wasn't found on it, or a calculation failed. The mean leaves such sites out."]}, {"from_charge": "+2", "to_charge": "+1", "above_valence_edge_in_hse06_ev": {"mean": 3.72, "standard_deviation": 0.27, "sites": 6}, "below_conduction_edge_in_hse06_ev": {"mean": 2.01, "standard_deviation": 0.21, "sites": 6}, "above_valence_edge_by_site_in_hse06_ev": [3.83, 3.71, 3.93, 3.47, 4.04, 3.34]}, {"from_charge": "+1", "to_charge": "+2", "above_valence_edge_in_hse06_ev": {"mean": 0.71, "standard_deviation": 0.58, "sites": 6}, "below_conduction_edge_in_hse06_ev": {"mean": 5.02, "standard_deviation": 0.48, "sites": 6}, "above_valence_edge_by_site_in_hse06_ev": [1.45, 0.37, 0.98, -0.13, 1.15, 0.47], "notes_on_hse06": ["At 1 of the 6 sites it lies within the valence band."]}, {"from_charge": "0", "to_charge": "+1", "above_valence_edge_in_hse06_ev": {"mean": 2.88, "standard_deviation": 0.41, "sites": 2}, "below_conduction_edge_in_hse06_ev": {"mean": 2.93, "standard_deviation": 0.3, "sites": 2}, "above_valence_edge_by_site_in_hse06_ev": [null, 3.17, 2.59, null, null, null], "notes_on_hse06": ["At 4 of the 6 sites there is no value, as a carrier lay away from the defect, the orbital nearest the gap wasn't the defect's, the changed state wasn't found on it, or a calculation failed. The mean leaves such sites out."]}, {"from_charge": "0", "to_charge": "−1", "above_valence_edge_in_hse06_ev": {"mean": 5.61, "standard_deviation": 0.28, "sites": 2}, "below_conduction_edge_in_hse06_ev": {"mean": 0.2, "standard_deviation": 0.17, "sites": 2}, "above_valence_edge_by_site_in_hse06_ev": [null, 5.81, 5.41, null, null, null], "notes_on_hse06": ["At 4 of the 6 sites there is no value, as a carrier lay away from the defect, the orbital nearest the gap wasn't the defect's, the changed state wasn't found on it, or a calculation failed. The mean leaves such sites out."]}, {"from_charge": "−1", "to_charge": "0", "above_valence_edge_in_hse06_ev": {"mean": 2.51, "standard_deviation": 0.46, "sites": 6}, "below_conduction_edge_in_hse06_ev": {"mean": 3.22, "standard_deviation": 0.58, "sites": 6}, "above_valence_edge_by_site_in_hse06_ev": [2.15, 2.74, 1.89, 3.05, 2.34, 2.9]}], "u_by_charge_in_hse06_ev": {"+2": {"mean": 2.64, "standard_deviation": 0.13, "sites": 2}, "+1": {"mean": 2.82, "standard_deviation": 0.1, "sites": 3}, "0": {"mean": -0.73, "standard_deviation": 0.76, "sites": 3}}, "states_in_hse06": [{"charge": "+3", "sites_by_where_its_carriers_lie": {"some trapped elsewhere in the film": 3, "on or beside the defect": 3}, "sites_where_it_is_the_lowest_of_the_charges_tried_somewhere_in_the_gap": 4, "sites_by_unpaired_electrons": {"2": 4, "0": 2}, "sites_by_element_with_most_spin": {"O": 3, "Cu": 1}, "the_guests_spin_and_bonds_are_of": "the 3 of these sites with no carrier elsewhere", "spin_on_the_added_Cu_where_the_state_has_unpaired_electrons": {"mean": 0.73, "sites": 1}, "bonds_of_the_added_Cu": {"O": {"mean_number": 4.7, "mean_length_angstrom": 1.96}}, "formation_energy_in_r2scan_ev": {"mean": -1.74, "standard_deviation": 0.67, "sites": 6}}, {"charge": "+2", "sites_by_where_its_carriers_lie": {"on or beside the defect": 6}, "sites_where_it_is_the_lowest_of_the_charges_tried_somewhere_in_the_gap": 6, "sites_by_unpaired_electrons": {"1": 6}, "sites_by_element_with_most_spin": {"Cu": 6}, "spin_on_the_added_Cu_where_the_state_has_unpaired_electrons": {"mean": 0.73, "standard_deviation": 0.02, "sites": 6}, "bonds_of_the_added_Cu": {"O": {"mean_number": 4.2, "mean_length_angstrom": 2.0}}, "formation_energy_in_r2scan_ev": {"mean": -2.19, "standard_deviation": 0.41, "sites": 6}}, {"charge": "+1", "sites_by_where_its_carriers_lie": {"on or beside the defect": 6}, "sites_where_it_is_the_lowest_of_the_charges_tried_somewhere_in_the_gap": 6, "sites_by_unpaired_electrons": {"0": 6}, "bonds_of_the_added_Cu": {"O": {"mean_number": 3.3, "mean_length_angstrom": 2.08}}, "formation_energy_in_r2scan_ev": {"mean": -0.83, "standard_deviation": 0.23, "sites": 6}}, {"charge": "0", "sites_by_where_its_carriers_lie": {"some trapped elsewhere in the film": 3, "on or beside the defect": 3}, "sites_where_it_is_the_lowest_of_the_charges_tried_somewhere_in_the_gap": 1, "sites_by_unpaired_electrons": {"1": 6}, "sites_by_element_with_most_spin": {"Hf": 4, "Cu": 2}, "the_guests_spin_and_bonds_are_of": "the 3 of these sites with no carrier elsewhere", "spin_on_the_added_Cu_where_the_state_has_unpaired_electrons": {"mean": 0.31, "standard_deviation": 0.1, "sites": 3}, "bonds_of_the_added_Cu": {"O": {"mean_number": 2.7, "mean_length_angstrom": 2.1}, "Al": {"mean_number": 0.7, "mean_length_angstrom": 2.51}, "Hf": {"mean_number": 0.3, "mean_length_angstrom": 2.7}}, "formation_energy_in_r2scan_ev": {"mean": 3.28, "standard_deviation": 0.46, "sites": 6}}, {"charge": "−1", "sites_by_where_its_carriers_lie": {"on or beside the defect": 6}, "sites_where_it_is_the_lowest_of_the_charges_tried_somewhere_in_the_gap": 6, "sites_by_unpaired_electrons": {"0": 6}, "bonds_of_the_added_Cu": {"O": {"mean_number": 1.8, "mean_length_angstrom": 2.17}, "Al": {"mean_number": 1.5, "mean_length_angstrom": 2.54}, "Hf": {"mean_number": 0.8, "mean_length_angstrom": 2.66}}, "formation_energy_in_r2scan_ev": {"mean": 6.79, "standard_deviation": 0.33, "sites": 6}}], "film": {"cells": 6, "atoms_in_a_cell": {"Al": 28, "Hf": 14, "O": 70}, "atoms_of_all_its_cells_by_number_of_bonds_in_r2scan": {"Al": {"4": 67, "5": 84, "6": 17}, "Hf": {"5": 4, "6": 35, "7": 39, "8": 6}, "O": {"2": 12, "3": 315, "4": 93}}, "density_in_r2scan_rvv10_g_per_cm3": 5.79, "static_dielectric_constant_in_r2scan": 13.41, "electronic_dielectric_constant_in_r2scan": 3.41, "gap_in_hse06_ev": 5.73, "gap_in_r2scan_ev": 4.59, "cells_found_to_trap_one_hole_stably_with_nothing_added_in_hse06": "6 of 6", "level_of_that_hole_above_valence_edge_in_hse06_ev": {"mean": 0.83, "standard_deviation": 0.22, "sites": 6}, "cells_found_to_trap_one_electron_stably_with_nothing_added_in_hse06": "6 of 6", "level_of_that_electron_above_valence_edge_in_hse06_ev": {"mean": 5.22, "standard_deviation": 0.3, "sites": 6}}, "run_times": ["a batch of r²SCAN relaxations in our DFT code, 173 runs (112 to 113 atoms): 14 to 963 s each on 16 vCPUs (AMD EPYC).", "a batch of r²SCAN single points in our DFT code, 6 runs (112 atoms): 10 to 14 s each on 16 vCPUs (AMD EPYC).", "a batch of HSE06 relaxations in our DFT code, 47 runs (112 to 113 atoms): 80 to 952 s each on 16 vCPUs (AMD EPYC).", "a batch of HSE06 single points in our DFT code, 12 runs (112 to 113 atoms): 27 to 1,041 s each on 16 vCPUs (AMD EPYC)."]}